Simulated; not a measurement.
{"formula": "Sm2B4O9", "space_group": "P-1", "property": "effective masses", "method": {"name": "r²SCAN without spin–orbit coupling or phonons, as the bare bands' conductivity masses, averaged over each edge's carriers at 300 K", "program": "Our DFT code and BoltzTraP2 26.3.1"}, "notes": ["A carrier's mass is the harmonic mean over directions.", "The distance to the next band is the least at one k-point, among the states within 0.1 eV of the edge.", "Real 4f levels, which are left out, can lie within the gap, and then take the place of a band edge.", "Coordinates of k are in the reciprocal axes of the conventional cell.", "The remaining notes are on the crystal's structure and ground state.", "Sm is calculated as trivalent, with its 4f electrons held in the core, so their moment and levels are left out. Its PAW file is pslibrary's, regenerated with an added f projector that was set by agreement with VASP.", "Sm's empty 4f level may really lie below the conduction band, and narrow the gap.", "The gap in r²SCAN is usually too narrow, unless a real 4f level lies inside it."], "caution": "Some of these results are doubtful; see the notes after them.", "values": {"electron_mass_mₑ": 5.7, "electron_masses_by_direction_mₑ": {"at 12° from [1−10]": 4.3, "at 18° from [110]": 4.4, "at 5° from c": 14}, "electron_density_of_states_mass_mₑ": 6.0, "effective_density_of_conduction_states_at_300_K_per_cm3": 3.7e+20, "conduction_bottom_at": "zone-boundary point k = (0.5, −0.5, 0)", "distance_to_the_next_conduction_band_eV": 0.26, "hole_mass_mₑ": 7.2, "hole_masses_by_direction_mₑ": {"at 13° from the normal to the ac plane": 4.2, "at 20° from [1−1−1]": 9.2, "at 9° from [101]": 15}, "hole_density_of_states_mass_mₑ": 8.5, "effective_density_of_valence_states_at_300_K_per_cm3": 6.2e+20, "valence_top_at": "zone-boundary point k = (0, 0.5, −0.5)", "distance_to_the_next_valence_band_eV": 0.07}, "structure": {"cell": {"a": 6.222, "b": 6.517, "c": 7.56, "alpha": 102.19, "beta": 96.97, "gamma": 102.61}, "sites": [["Sm", "2i", 0.0464, 0.0926, 0.2836], ["Sm", "2i", 0.3869, 0.6772, 0.3572], ["B", "2i", 0.1255, 0.3564, 0.6529], ["B", "2i", 0.1618, 0.6768, 0.925], ["B", "2i", 0.2282, 0.3343, 0.9804], ["B", "2i", 0.4948, 0.1507, 0.188], ["O", "2i", 0.0059, 0.7838, 0.0169], ["O", "2i", 0.0412, 0.5352, 0.7489], ["O", "2i", 0.0762, 0.8151, 0.4409], ["O", "2i", 0.2603, 0.2639, 0.7914], ["O", "2i", 0.2724, 0.5675, 0.037], ["O", "2i", 0.2774, 0.4066, 0.5267], ["O", "2i", 0.3142, 0.8614, 0.8805], ["O", "2i", 0.359, 0.2813, 0.1391], ["O", "2i", 0.4347, 0.0506, 0.3223]], "relaxed_in": "r²SCAN", "starting_structure": "a calculated one from the Materials Project"}, "ground_state": {"method": "r²SCAN", "program": "our DFT code", "energy_above_hull_meV_per_atom": 4, "magnetic_order_without_4f_moments": "none"}, "notes_on_the_results": {"on_the_method": {"known_error": "We have no test on bands as narrow as its electrons' and holes', whose masses depend strongly on the functional, and whose real carriers often hop as small polarons."}}, "run_times": {"this_property": ["Our DFT code, r²SCAN single point with band energies, 4 runs (30 atoms, 36 k-points): from 21 s (bands at 298 k-points) to 49 s (bands at 106 k-points) on 16 vCPUs (Intel Xeon), summing to 2.3 min.", "BoltzTraP2, band interpolation and Boltzmann transport (30 atoms, 7 bands, 364 irreducible k-points): 4 s on 4 vCPUs (Intel Xeon).", "Together these used 37 vCPU-minutes."]}}